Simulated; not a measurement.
{"formula": "TlGaOS", "space_group": "Pca2_1", "property": "orbital make-up of the electronic states", "method": {"name": "r²SCAN+rVV10, with Löwdin's projections of the states", "program": "our DFT code", "known_error": "In our tests on 61 crystals, our DFT code and VASP agreed within 0.05 eV on a centre and 1 point on a share nine times in ten, but another choice of orbitals often changes a share by 10 to 60% of itself, and typically moves a centre by 0.1 eV, or by 0.3 for an early metal's d and 0.7 for a metal's p."}, "notes": ["Our DFT code projects the states on free atoms' orbitals, made orthogonal by Löwdin's method, and our own script averages over energy, so counts and shares are approximate.", "A shell's centre is the mean energy of the middle 80% of its filled states, over all its element's atoms, and its marks are the means around their 10% and 90% points. Its count includes its share of the bonds, so a formally empty shell has one too.", "What a shell has below the lowest energy that is counted, as in the 2s bands of N, O and F, is left out, so its count can be short.", "Energies are from the valence-band top, and states are counted down to −12 eV, or −17 for Tl 6s and Ga 4s. A shell may have gaps between its marks, so its centre is a mean and needn't be a level. Weight in a distant band can pull a mark far out, and the centre too.", "The shares of the highest filled and the lowest empty state are means over any states that are degenerate with them. Those within 0.3 eV can differ, since a flatter band nearby can outweigh that state.", "The rest of the states lies in shells that aren't named, such as most elements' outer s, or in no orbital, as between the atoms.", "These states are calculated without spin–orbit coupling, which would split Tl 6p.", "The remaining notes are on the crystal's structure and ground state.", "The gap in r²SCAN+rVV10 is typically 20 to 30% too narrow, by our tests.", "With spin–orbit coupling a gap in r²SCAN+rVV10 is usually too narrow, so it needn't be nearer the real one than the gap without."], "values": {"filled_shells": {"Tl 6s": {"electrons_per_atom": 1.8, "centre_eV": -4.28, "lower_mark_eV": -6.3, "upper_mark_eV": -0.8}, "Tl 6p": {"electrons_per_atom": 0.9, "centre_eV": -2.76, "lower_mark_eV": -6.3, "upper_mark_eV": -0.9}, "Ga 4s": {"electrons_per_atom": 0.7, "centre_eV": -7.65, "lower_mark_eV": -12.5, "upper_mark_eV": -3.5}, "Ga 4p": {"electrons_per_atom": 0.9, "centre_eV": -4.78, "lower_mark_eV": -7.3, "upper_mark_eV": -2.0}, "O 2p": {"electrons_per_atom": 4.9, "centre_eV": -4.81, "lower_mark_eV": -7.7, "upper_mark_eV": -2.8}, "S 3p": {"electrons_per_atom": 4.6, "centre_eV": -2.17, "lower_mark_eV": -5.3, "upper_mark_eV": -0.7}}, "shares_within_0.3_eV_of_the_valence_band_top_percent": {"S 3p": 58, "Tl 6s": 29, "Tl 6p": 5, "Ga 4p": 3, "O 2p": 2, "Ga 4s": 1, "the rest": 3}, "shares_within_0.3_eV_of_the_conduction_band_bottom_percent": {"Tl 6p": 74, "Tl 6s": 8, "S 3p": 7, "Ga 4p": 3, "Ga 4s": 1, "O 2p": 1, "the rest": 6}, "shares_of_the_highest_filled_state_percent": {"S 3p": 58, "Tl 6s": 29, "Tl 6p": 4, "Ga 4p": 3, "O 2p": 2, "Ga 4s": 2, "the rest": 2}, "shares_of_the_lowest_empty_state_percent": {"Tl 6p": 78, "Tl 6s": 8, "S 3p": 4, "Ga 4p": 3, "Ga 4s": 1, "O 2p": 1, "the rest": 6}}, "structure": {"cell": {"a": 5.615, "b": 11.299, "c": 5.228}, "sites": [["Tl", "4a", 0.006, 0.1211, 0], ["Ga", "4a", 0.0827, 0.4234, 0.4332], ["O", "4a", 0.1307, 0.4715, 0.0925], ["S", "4a", 0.0005, 0.2374, 0.4951]], "relaxed_in": "r²SCAN+rVV10", "starting_structure": "a calculated one from the Open Quantum Materials Database"}, "ground_state": {"method": "r²SCAN+rVV10", "program": "our DFT code", "energy_above_hull_meV_per_atom": 39, "magnetic_order": "none"}, "notes_on_the_results": {"notes": ["The remaining notes are on the crystal's structure and ground state.", "The crystal's relaxation began in space group P2_1 with 16 atoms in the primitive cell, and ended within 0.03 Å of the higher symmetry of space group Pca2_1."]}, "run_times": {"this_property": ["Our DFT code, r²SCAN+rVV10 single point with density of states (16 atoms, 75 k-points, 550-point k-mesh for the density of states): 86 s on 16 vCPUs (Intel Xeon)."]}}